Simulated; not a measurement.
{"formula": "VRhAs", "space_group": "Pnma", "property": "altermagnetism and spin splitting", "method": {"name": "r²SCAN", "program": "dft", "known_error": "Its classing of a given order agreed with a second analysis for all 137 antiferromagnets in our tests, so it is as sure as the calculated order and structure."}, "notes": ["The remaining notes are on the crystal's structure and ground state.", "r²SCAN can choose the wrong magnetic order, or give one to a crystal that really has none."], "caution": "The crystal's structure or ground state is in some doubt; see the notes after the results.", "structure": {"cell": {"a": 6.254, "b": 3.879, "c": 7.267}, "sites": [["V", "4c", 0.0299, 0.25, 0.1787], ["Rh", "4c", 0.1461, 0.25, 0.5633], ["As", "4c", 0.2538, 0.25, 0.8781]], "relaxed_in": "r²SCAN", "starting_structure": "a calculated one from the Materials Project"}, "values": {"is_altermagnet": false, "largest_spin_moment_within_a_sphere_μB": 1.98, "best_other_order_less_best_altermagnet_meV_per_magnetic_atom": -74}, "ground_state": {"method": "r²SCAN", "program": "dft", "energy_above_hull_meV_per_atom": 0, "magnetic_order": "antiferromagnetic"}, "notes_on_the_results": {"notes": ["In the calculated order, spins are opposed in all of the V–V pairs at 3.26 Å and in all at 3.29 Å. The real crystal's pattern can be another.", "It isn't an altermagnet, since an inversion takes one spin's atoms to the other's, which makes the two spins' bands the same at every k-point. Of the orders that were searched, the best altermagnet lies 74 meV per V higher. That compares the best order of each sort on the structure and k-points of the search's rougher runs, and so leaves out what each gains by relaxing.", "The remaining notes are on the crystal's structure and ground state.", "Calculated moments can open a gap as narrow as this crystal's in one that is really a metal, as r²SCAN's do in TaSe₂, though a real gap may also be wider."]}}